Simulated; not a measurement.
{"film": "organosilicate glass (SiCOH) with CH₂ as a quarter of its bridges", "guest": "Zn", "charge": "0", "method": "Plane-wave PAW DFT in our DFT code, at Γ, in fixed periodic cells with one added atom of the guest. Many starts were proposed by a learned potential, and r²SCAN found every structure here, with a cutoff of 330 eV, coarse grids and a held total spin. Energies are single points at those structures, with a free spin and the program's search for lower electronic states, in r²SCAN, r²SCAN+rVV10 and PBEsol at 570 eV, and in HSE06 and DD-PBE0 at 510 eV. (The cutoffs are smooth, and the program's warnings quote their upper ends, 10% higher.) Another method may prefer another site, spin or path than r²SCAN's. DD-PBE0 is PBE0 with 1/ε∞ of exact exchange, here 0.44. A full shell with a wide gap was tested for a magnetic state only in r²SCAN. There is no spin–orbit coupling, and no thermal or zero-point term. A cell's highest filled and lowest empty Kohn–Sham levels are given where they lie at the guest, shifted for its images, which can put them outside the gap.", "cells": "The film is modelled by 5 periodic cells, with no surface, which were chosen from 12 for a low energy and a wide gap. Each was built from chosen groups, with no dangling bond, by Wooten, Winer and Weaire's bond switching on our own rough springs, at a chosen 1.75 g/cm³, so its chemistry is assumed, and a deposited film has more defects. The learned potential PET-MAD-S 1.6 then relaxed each, with or without a brief anneal, and kept whichever of 50 or more local disturbances lowered it, and r²SCAN+rVV10 relaxed it to zero stress. This record uses 3 of them.", "check_against_measurements": "This film and charge haven't been checked. In the method's main check, which it missed, singly charged ions' barriers in SiO₂ and As₂Se₃ were about a quarter too low. Six looser comparisons were from 56% too low to 31% too high, and four disputed or doubtful measurements were missed by factors of 2 to 9.", "known_errors": "Cells' barriers scatter by a median 21% of their mean. A missed chain leaves a barrier too high, and a missed site too low. Searched twice as hard from another seed, 11 barriers under 2.8 eV moved by a mean of 7% (37% at worst). Higher ones are usually too high: 11 moved by a mean of 12% (39% at worst), mostly downwards. The RPA, at r²SCAN's structures, differed from 113 full shells' barriers by a mean of 4%, and VASP's r²SCAN from 14 barriers by 1%. In cells four times as large, 9 barriers at charge +1 moved by a mean of 1.4%, and 3 other saddles weren't found again. Real films have rarer and deeper traps, and other defects, than a few small cells do.", "film_alone": {"atoms_in_a_cell": {"Si": 32, "C": 16, "O": 48, "H": 32}, "density_g_per_cm3": 1.85, "r²SCAN_permittivity_at_Γ_as_a_median_of_three_cells": {"static": 3.51, "optical": 2.25}, "gap_at_Γ_eV": {"r²SCAN": 5.6, "r²SCAN+rVV10": 5.43, "PBEsol": 5.04, "HSE06": 6.34, "DD-PBE0": 8.67}}, "definitions": "A cell's barrier is the highest top on the lowest chain of hops found that takes the guest from its lowest site to a site at least 10 Å away, and counts from the lowest site. The search, in r²SCAN, pulled the guest from the low sites in many directions, ran elastic bands between some of them, converged the saddles that mattered, and relaxed to both sides of each. The other methods were run only at the first site and r²SCAN's one or two highest tops, so they can miss their own highest. It's that atom's own barrier, with no field and no other defect. The charge is the whole cell's, and the barrier has no correction for its images. The film's strain energy is that of its atoms as they stand, with the guest taken away, over the untouched film. Its lasting change compares the last site with the first, each emptied and relaxed. Two of the film's atoms count as bonded up to 0.33 Å over their covalent radii's sum, unless both are Si, Ge, B or P and they share two or more N, O or C neighbours. A bond is listed as broken or made only if their distance also changes by over 0.5 Å, and a metal's contacts with metals, Si or Ge aren't listed.", "this_charge's_mean_energy_over_the_stablest_at_mid-gap_eV": {"r²SCAN": 0.0, "HSE06": 0.0}, "mean_barrier_eV": {"r²SCAN+rVV10": 2.75, "PBEsol": 2.57, "HSE06": 2.92, "DD-PBE0": 3.14}, "methods_spread_percent_of_r²SCAN's": 21, "methods_agree_on_the_cells'_order": true, "rates": {"about": "log₁₀ of the rate a second of such a move, from each method's mean barrier, with an assumed prefactor of 10¹³ a second, no field, and the film and the charge unchanged. An error of 0.2 eV is 1.5 powers of ten at 400 °C.", "100 °C": {"r²SCAN": -24.5, "r²SCAN+rVV10": -24.1, "PBEsol": -21.7, "HSE06": -26.4, "DD-PBE0": -29.4, "r²SCAN's_slowest_and_fastest_cells": [-26.5, -22.3]}, "400 °C": {"r²SCAN": -7.8, "r²SCAN+rVV10": -7.6, "PBEsol": -6.2, "HSE06": -8.9, "DD-PBE0": -10.5, "r²SCAN's_slowest_and_fastest_cells": [-8.9, -6.6]}}, "by_cell": {"cell 1": {"search": "19 paths that a learned potential proposed, 202 pulls (4 of them drawing together atoms of the film that had lost a bond) and 16 bands met 72 sites and 37 converged saddles, in 12,974 force calls, of which the last 7,231 gained little or nothing.", "barrier_eV": {"PBEsol": 2.56, "DD-PBE0": 3.18}, "r²SCAN": {"lowest_site": {"film's_bonds_changed": {"broken": {"C–H": 1}}, "neighbours_Å": "H 1.52, C 1.98, O 2.24", "guest's_Bader_charge_e": 0.9, "cell's_moment_μB": 0, "highest_filled_level": {"over_the_film's_valence_edge_eV": 0.57, "share_on_the_guest": 0.13}, "film's_strain_energy_eV": 4.93, "atoms_within_3.6_Å_of_the_guest_xyz": "H -1.07 -1.09 0.01; C 1.40 1.07 -0.91; O -0.58 1.32 1.71; H 2.22 0.36 -1.07; O 1.07 -1.83 1.70; Si 0.62 1.27 -2.54; H 1.61 -2.28 -1.20; O 0.02 -0.16 -3.07; O -2.83 1.38 0.38; Si -2.21 1.54 1.88; Si 0.41 1.20 3.04; H -2.95 -1.35 -0.71; Si 2.17 2.54 -0.12; O 1.95 1.02 2.60; O -0.65 2.30 -2.44"}, "highest_top": {"distance_from_the_lowest_site_Å": 1.0, "film's_bonds_changed_since_then": "none", "neighbours_Å": "H 1.51, O 2.02, O 2.47", "guest's_Bader_charge_e": 0.66, "cell's_moment_μB": 0, "highest_filled_level": {"over_the_film's_valence_edge_eV": 2.65, "share_on_the_guest": 0.17}, "lowest_empty_level": {"over_the_film's_valence_edge_eV": 5.0, "share_on_the_guest": 0.31}, "film's_strain_energy_eV": 4.21, "atoms_within_3.6_Å_of_the_guest_xyz": "H 0.03 0.91 -1.20; O 1.20 -1.03 1.26; O -0.32 2.07 1.30; H 1.86 -1.41 -1.64; H -2.64 -0.51 -1.12; H 2.38 1.06 -1.41; C 1.73 1.94 -1.47; Si 0.67 -0.95 2.85; Si 2.33 -2.14 0.63; C 1.96 -2.40 -1.17; O 0.29 0.56 3.25; H 1.00 -2.90 -1.29; Si -1.93 2.34 1.43; Si 0.69 2.02 2.61; O -2.56 2.20 -0.06; O -0.64 -1.88 2.91; O -2.46 1.06 2.32"}, "hops": [{"neighbours_at_the_top_Å": "H 1.51, O 2.02, O 2.47", "next_site_eV": 0.47, "neighbours_there_Å": "none (the nearest is H at 2.49)", "guest_moves_Å": 1.8, "film's_largest_move_Å": 2.5}, {"top_eV": 1.91, "neighbours_at_the_top_Å": "O 2.39", "next_site_eV": 0.12, "neighbours_there_Å": "none (the nearest is H at 3.29)", "guest_moves_Å": 8.6, "film's_largest_move_Å": 0.7, "lesser_sites_passed": 1}, {"top_eV": 0.69, "neighbours_at_the_top_Å": "none (the nearest is H at 2.22)", "next_site_eV": 0.11, "neighbours_there_Å": "none (the nearest is H at 2.86)", "guest_moves_Å": 6.7, "film's_largest_move_Å": 0.1}], "film's_bonds_changed_at_the_end": {"made": {"C–H": 1}}, "lasting_change_in_the_film_eV": 0.0}}, "cell 2": {"search": "16 paths that a learned potential proposed, 221 pulls (7 of them drawing together atoms of the film that had lost a bond) and 27 bands met 63 sites and 37 converged saddles, in 12,434 force calls, of which the last 7,264 gained little or nothing.", "barrier_eV": {"r²SCAN+rVV10": 2.9, "PBEsol": 2.72, "HSE06": 3.03, "DD-PBE0": 3.27}, "r²SCAN": {"lowest_site": {"film's_bonds_changed": {"broken": {"C–H": 1}}, "neighbours_Å": "H 1.51, C 1.95", "guest's_Bader_charge_e": 0.85, "cell's_moment_μB": 0, "highest_filled_level": {"over_the_film's_valence_edge_eV": 0.33, "share_on_the_guest": 0.09}, "film's_strain_energy_eV": 4.75, "atoms_within_3.6_Å_of_the_guest_xyz": "H -1.07 0.02 1.07; C 1.31 -0.26 -1.43; H 1.53 0.74 -1.81; O 0.68 2.40 0.31; O -0.76 1.99 -1.85; H -0.55 -2.08 2.16; O -1.08 -1.00 -2.66; Si 0.52 -1.24 -2.76; Si 2.80 -1.05 -0.80; O 1.94 -1.21 2.30; Si -0.17 3.16 -0.87; O -3.16 -1.03 -0.97; O 2.35 -2.54 -0.32; O 2.43 1.35 2.12; O 3.53 -0.27 0.44; Si 2.06 2.66 1.21"}, "highest_top": {"distance_from_the_lowest_site_Å": 0.8, "film's_bonds_changed_since_then": "none", "neighbours_Å": "H 1.50, O 2.03", "guest's_Bader_charge_e": 0.61, "cell's_moment_μB": 0, "highest_filled_level": {"over_the_film's_valence_edge_eV": 2.49, "share_on_the_guest": 0.23}, "lowest_empty_level": {"over_the_film's_valence_edge_eV": 4.47, "share_on_the_guest": 0.34}, "film's_strain_energy_eV": 4.03, "atoms_within_3.6_Å_of_the_guest_xyz": "H 0.16 -1.35 -0.63; O 0.82 1.85 -0.18; C 1.59 -0.83 -2.07; H 1.60 0.25 -2.22; O -0.57 1.48 -2.37; Si 0.01 2.67 -1.41; O 2.56 0.74 1.55; H -0.33 -2.68 1.54; Si 2.28 2.09 0.69; O 2.17 -1.82 1.79"}, "hops": [{"neighbours_at_the_top_Å": "H 1.50, O 2.03", "next_site_eV": 0.19, "neighbours_there_Å": "none (the nearest is H at 2.82)", "guest_moves_Å": 2.6, "film's_largest_move_Å": 2.4}, {"top_eV": 0.71, "neighbours_at_the_top_Å": "none (the nearest is H at 2.22)", "next_site_eV": 0.22, "neighbours_there_Å": "none (the nearest is H at 2.66)", "guest_moves_Å": 5.3, "film's_largest_move_Å": 0.1}, {"top_eV": 0.92, "neighbours_at_the_top_Å": "none (the nearest is H at 2.21)", "next_site_eV": 0.65, "neighbours_there_Å": "none (the nearest is H at 2.58)", "guest_moves_Å": 9.6, "film's_largest_move_Å": 0.4, "lesser_sites_passed": 1}], "film's_bonds_changed_at_the_end": {"made": {"C–H": 1}}, "lasting_change_in_the_film_eV": 0.0}}, "cell 3": {"search": "18 paths that a learned potential proposed, 137 pulls (3 of them drawing together atoms of the film that had lost a bond) and 19 bands met 72 sites and 35 converged saddles, in 8,617 force calls, of which the last 3,608 gained little or nothing.", "barrier_eV": {"r²SCAN+rVV10": 2.57, "PBEsol": 2.43, "HSE06": 2.79, "DD-PBE0": 2.96}, "r²SCAN": {"lowest_site": {"film's_bonds_changed": {"broken": {"C–H": 1}}, "neighbours_Å": "H 1.51, C 1.93", "guest's_Bader_charge_e": 0.84, "cell's_moment_μB": 0, "film's_strain_energy_eV": 4.76, "atoms_within_3.6_Å_of_the_guest_xyz": "H -1.51 0.02 -0.03; C 1.90 0.26 -0.23; H 2.39 -0.55 0.32; O 0.35 -1.87 1.86; Si 2.26 0.10 -2.00; Si 2.35 1.90 0.39; H -2.94 -1.06 0.50; O 1.32 2.48 1.52; O 1.65 -1.30 -2.52; O 1.59 1.36 -2.81; Si 1.22 -1.18 3.08; O 0.66 0.30 3.45"}, "highest_top": {"distance_from_the_lowest_site_Å": 1.8, "film's_bonds_changed_since_then": "none", "neighbours_Å": "H 1.55, O 2.12, O 2.35", "guest's_Bader_charge_e": 0.7, "cell's_moment_μB": 0, "highest_filled_level": {"over_the_film's_valence_edge_eV": 2.58, "share_on_the_guest": 0.18}, "lowest_empty_level": {"over_the_film's_valence_edge_eV": 4.85, "share_on_the_guest": 0.34}, "film's_strain_energy_eV": 4.22}, "hops": [{"neighbours_at_the_top_Å": "H 1.55, O 2.12, O 2.35", "next_site_eV": 0.09, "neighbours_there_Å": "none (the nearest is H at 3.36)", "guest_moves_Å": 3.4, "film's_largest_move_Å": 2.3}, {"top_eV": 2.4, "neighbours_at_the_top_Å": "O 2.40, O 2.41", "next_site_eV": 0.09, "neighbours_there_Å": "none (the nearest is H at 3.36)", "guest_moves_Å": 12.0, "film's_largest_move_Å": 0.0, "lesser_sites_passed": 1}], "film's_bonds_changed_at_the_end": {"made": {"C–H": 1}}, "lasting_change_in_the_film_eV": 0.0}}}, "run_times": ["further relaxations at one charge, in r²SCAN at the searches' cutoff, in our DFT code, 3 runs (129 atoms): 669 to 4,291 s each on 8 vCPUs (AMD EPYC, Intel Xeon).", "a stretch of the search for hops, in r²SCAN at the searches' cutoff, in our DFT code, 9 runs (129 atoms): 1,299 to 7,581 s each on 16 vCPUs (AMD EPYC, Intel Xeon, Intel Xeon Platinum 8488C).", "searches for saddles and their ends with a learned potential, and not DFT, 6 runs (129 atoms): 227 to 377 s each on one shared H100.", "saddles from proposed paths, in r²SCAN at the searches' cutoff, in our DFT code, 3 runs (129 atoms): 5,308 to 7,779 s each on 8 vCPUs (AMD EPYC, AMD EPYC 9755).", "single points in r²SCAN, with the search for lower states, in our DFT code, 6 runs (128 to 129 atoms): 217 to 829 s each on 8 vCPUs (AMD EPYC, Intel Xeon).", "single points in r²SCAN, then r²SCAN+rVV10, then PBEsol, with the search for lower states, in our DFT code, 6 runs (129 atoms): 95 to 415 s each on 8 vCPUs (AMD EPYC, Intel Xeon).", "single points in HSE06, then DD-PBE0, with the search for lower states, in our DFT code, 2 runs (129 atoms): 20 to 24 s each on one H100.", "relaxations of the film with the guest taken out, in r²SCAN at the searches' cutoff, in our DFT code, 3 runs (128 atoms): 147 to 278 s each on 4 vCPUs (AMD EPYC, Intel Xeon).", "single points in HSE06, then DD-PBE0, with the search for lower states, in our DFT code, 4 runs (129 atoms): 164 to 440 s each on 16 vCPUs (Intel Xeon)."]}